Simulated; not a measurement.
{"formula": "RbMnAs2O7", "space_group": "P-1", "property": "Bader charges", "method": {"name": "r²SCAN+U (U = 1.7 eV on Mn), with Bader's analysis of the density", "program": "our DFT code", "known_error": "In our tests on over 100 crystals, our DFT code's and VASP's mean charges of an element differed by 0.01 e in the median, and by about 0.3 e at most, in perchlorates, where our DFT code's match a calculation with all the electrons."}, "notes": ["A Bader charge is not an oxidation state: in a salt it's usually smaller, and in an alloy it also counts how the atoms share the space.", "Our own script averages the atoms' charges, and gives any maximum of the density on a bond between two like atoms of a non-metal or metalloid to those atoms.", "The remaining notes are on the crystal's structure and ground state.", "In our tests on oxides, the gap in r²SCAN with a U missed measured ones by 0.5 eV on average, and was about as often too wide as too narrow.", "r²SCAN+U can choose the wrong magnetic order, or give one to a crystal that really has none."], "values": {"mean_charges_e": {"Rb": 0.9, "Mn": 1.95, "As": 2.81, "O": -1.21}, "mean_basin_volumes_Å3": {"Rb": 26.3, "Mn": 7.9, "As": 7.9, "O": 16.1}}, "structure": {"cell": {"a": 6.286, "b": 6.361, "c": 8.724, "alpha": 96.4, "beta": 102.11, "gamma": 103.28}, "sites": [["Rb", "1a", 0, 0, 0], ["Rb", "1b", 0, 0, 0.5], ["Mn", "2i", 0.3825, 0.6883, 0.2281], ["As", "2i", 0.1695, 0.4739, 0.8079], ["As", "2i", 0.4883, 0.2421, 0.3341], ["O", "2i", 0.0934, 0.6843, 0.2737], ["O", "2i", 0.2272, 0.6277, 0.6558], ["O", "2i", 0.2142, 0.6463, 0.973], ["O", "2i", 0.3218, 0.2864, 0.81], ["O", "2i", 0.3288, 0.3778, 0.2226], ["O", "2i", 0.4297, 0.9976, 0.2188], ["O", "2i", 0.4522, 0.2397, 0.5155]], "relaxed_in": "r²SCAN+U (U = 1.7 eV on Mn)", "starting_structure": "a guess, made by putting other elements into another crystal's structure, and relaxing or resizing it with learned potentials"}, "ground_state": {"method": "r²SCAN+U", "program": "our DFT code", "energy_above_hull_meV_per_atom": 0, "magnetic_order": "antiferromagnetic"}, "run_times": {"this_property": ["Our DFT code, r²SCAN+U single point with Bader charges (22 atoms, 120 k-points, spin-polarised): 63 s on 16 vCPUs (AMD EPYC)."]}}